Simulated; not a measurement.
{"film": "amorphous In–Ga–Zn oxide (In:Ga:Zn = 3:1:1)", "defect": "one H in an oxygen vacancy", "method": "Plane-wave PAW DFT in our DFT code, at the one k-point (¼, ¼, ¼) and at the film's own fixed lattice. r²SCAN found the structures, with the middle of a smooth cutoff at 330 eV in the searches and then at 540 eV. HSE06, DD-PBE0 and HISS are single points at those structures, at 510 eV. DD-PBE0 has 1/ε∞ = 0.26 of exact exchange, by the film's calculated ε∞, and HISS is a double range-separated hybrid. An even number of electrons was relaxed without spin, and then tested for a lower magnetic state in r²SCAN, but in the hybrids only at saddles with a narrow gap. \"HSE06, relaxed\" is no single point, but has each structure converged again in HSE06. At each charge DFT relaxed starting structures about the site, and for a full shell that stayed there a learned potential proposed more. The lowest form at the site was taken, which needn't be the lowest in the cell. Where hops were searched, it then settled, step by step, into any lower minimum that it reaches with its electrons kept, either over less than 0.2 eV or, if that minimum is no hop away, by a way no higher than its lowest hop. Values are for the settled form unless they say otherwise. Only forms with the H on metal were searched, and a hydroxyl beside trapped electrons may lie lower. Further electrons count as the defect's if a metal within 4.2 Å of the H has a good share of them, so their trap may be a new bond beside it. Some starts at −1 moved metals or an O by 1 to 3 Å to make room for one, and how fast such a form arises is unknown. The learned potential followed up only the first round of those starts, and only where that gave a new or lower form. A formation energy has the Fermi level at the conduction edge, counts O from ½O₂ and H from ½H₂ at rest, and has Kumagai and Oba's correction for a charge's images. A level (q/q′) is the Fermi level at which those charges tie. Levels are counted from the same method's conduction edge in the perfect cell, with its atoms at rest, so a negative one is in the gap and a positive one in the band. A hop moves an O or H by over 1.5 Å to another site, or changes what an H is bonded to. It keeps any trapped electrons at every minimum and saddle on its way, and in r²SCAN has a barrier back of at least 0.15 eV. Its barrier is r²SCAN's highest saddle over the start, with no zero-point energy or correction for images. Where it has several, those within 0.1 eV of that one were tested too, and some lower ones, as where its prefactor is large. Its rate adds the waiting time over any of them that lengthens the wait by a quarter or more in some method. An untested one may still be the slowest. A rate is along that one way, and counts no time in any minimum but the start. A hop's end may fall further. A single hop may be undone, so these aren't the activation energies of diffusion. Rates are from harmonic transition-state theory with quantum modes and no thermal expansion, times Skodje and Truhlar's tunnelling factor for a parabolic barrier. A prefactor is one saddle's rate divided by exp(−barrier/kT), so it includes the zero-point energy, which the barrier leaves out. Every method's rate has r²SCAN's prefactor, in which any other mode within 15 cm⁻¹ of zero counts as 15. A site that has no such form, as one that traps nothing, has no value. A hop is a site's lowest of its sort in r²SCAN, even where the defect would sooner ionise. A site has no value where none of that sort was converged, and may have none where its search suggests a lower one, so those that have one needn't be typical. Nor has it one in a method in which the hop is shallow, with a filled level at its start or a counted saddle over the conduction edge or within 0.3 eV of it. Two sites of a cell that give the same values, as where they lead to one form, count once. Each quantity is over the sites that have it in all the methods shown, and a method that lacks over a fifth of its sites isn't shown. Sites are grouped by the metals about the vacant site, the hydroxyl's O or the hydride, and for a level about the O that was taken out.", "film's_making": "The film is modelled by 8 cubic, periodic and stoichiometric cells of 168 atoms, with no surface and no hydrogen of their own. A learned potential cooled each from a melt, at 10 K/ps from 1,900 to 700 K, at no pressure. r²SCAN relaxed the cells to zero pressure, though a cube keeps a shear stress of about 1 GPa, and aged them: it put a vacancy (neutral, and +2) or a proton at each O, or a hydride beside each metal atom, relaxed, undid that and relaxed again, and kept any form that was over 0.04 eV lower with no O–O or metal–metal bond. A wider search can still find lower ones. A sputtered or ALD film isn't made so, and its structure may differ.", "known_errors": {"levels": "At 34 sites r²SCAN's search was repeated with twice the effort and another seed. Of their 60 forms, 49 kept their energy within 0.05 eV. Seven came out lower, by up to 0.4 eV (about 30% of r²SCAN's gap), and four higher, by up to 0.75. Forms in five compositions were relaxed again in cells eight times as large, in r²SCAN at the lower cutoff and with no new search. Some bare vacancies then gave their electrons to the band, and fell by 0.4 to 1.5 eV (30% of r²SCAN's gap or more), so the small cell can hold forms that a film wouldn't. They were all three neutral ones whose filled level lay within 0.3 eV of the conduction edge, three of 13 from there to 0.7, and seven of nine at +1 within 0.6, but none of 13 deeper forms. With electrons kept at the defect, 39 levels moved by 0.05 eV (root mean square; 4% of that gap), and 81 formation energies by 0.06, but 20 others, in which more than five atoms move over 0.5 Å, by 0.18 (15%). At the same structures, 16 r²SCAN levels differed in VASP by 0.04 eV, and 40 formation energies by 0.07 (root mean squares; 3 and 5% of the gap). From each method's conduction edge, 29 levels lay on average 0.57 eV higher in r²SCAN than in the RPA with G₀W₀'s edge, and 0.40 higher in HSE06 (19 and 14% of G₀W₀'s gap). DD-PBE0's and HISS's differed from the RPA's by 2 and 5% of it (root mean squares), though their gaps are 17% wider. Those tests were made before starts that rearrange the film were added at −1. With about twice the starts, that form's energy then stayed within 0.05 eV at 11 of 16 sites, fell at two, by up to 0.7 eV (about half of r²SCAN's gap), and rose at three, by up to 0.5. In cells eight times as large, 20 forms with two electrons trapped beside one H were relaxed again too. Five of the nine whose filled level lay over r²SCAN's conduction edge or within 0.3 eV of it gave them to the band, but none of 11 deeper ones. With their electrons kept, their levels moved by 0.05 eV (root mean square; 3% of r²SCAN's gap). ", "hops": "At 34 sites r²SCAN's search was repeated with twice the effort and another seed. Of their 50 lowest barriers, 37 stayed within 0.05 eV. The rest moved by a median of 24%, and three several-fold, mostly as the defect began in another form. At the full cutoff and with opposite finite differences, 12 hops' r²SCAN prefactors moved by 0.08 of a decade (root mean square; 20%), but the harmonic approximation itself wasn't tested. Converged again in cells eight times as large, in r²SCAN at the lower cutoff, 61 barriers moved by 0.10 eV (root mean square; 12% of their mean), and most where the defect rearranges the film widely. Nine more had saddles whose filled level lay over r²SCAN's conduction edge or within 0.3 eV of it, and at least four of those ionised. Even with their electrons kept at the defect, the nine fell by 25% on average (17% in HSE06 at those structures), and two by over 75%. At the same structures, 31 r²SCAN barriers differed in VASP by 0.05 eV (root mean square; 6%). Against the RPA at the same structures, 36 barriers of defects with H were on average 12% lower in r²SCAN, and 7 to 8% in HSE06 and DD-PBE0, while HISS's scattered by 12%. For 24 of bare vacancies, the root mean square difference was 5% in HSE06 and DD-PBE0, 10% in r²SCAN and 14% in HISS."}, "lab_check": {"levels": "We found no measured thermodynamic level or formation energy of this defect in an amorphous film, so those and their trends with composition are unchecked. In crystalline ZnO, r²SCAN makes H on an O site a shallow donor, as is observed. Five of hydrogen's harmonic wavenumbers in crystalline ZnO and In₂O₃ were 5.3% from measured ones in r²SCAN (root mean square, with the stretches' anharmonicity taken out), which just misses our bar of 5%. This defect's two were 8% low and 5% high. HSE06's gap of amorphous InGaZnO₄ is 21% under measured ones, and DD-PBE0's and HISS's are 8 to 9% over.", "hops": "We found no measured barrier or rate that is known to be this defect's, so these values are unchecked. Models of films' anneals and transistors' drift that were built on like calculations have missed their tests against measurements."}, "density_g/cm³": 6.27, "sites": "24 in 8 cells, each chosen at random, apart from its cell's others", "of_which_are_in_a_lower_form_of_their_cell,_to_which_the_defect_led,_and_needn't_be_typical": 1, "mean_gap_eV": {"r²SCAN": 1.16, "HSE06": 2.22, "DD-PBE0": 3.0, "HISS": 3.12, "HSE06, relaxed": 2.29}, "sites_that_trap_no_further_electrons_in_r²SCAN,_which_alone_searched_them": 0, "other_sites_by_their_stable_charge_at_the_conduction_edge,_before_any_hop": {"r²SCAN": {"+1": 24}, "HSE06": {"+1": 24}, "DD-PBE0": {"+1": 24}, "HISS": {"+1": 24}, "HSE06, relaxed": {"+1": 24}}, "sites_whose_lowest_way_out_found_in_r²SCAN_is_to_ionise,_by_charge": {"+1": 3}, "the level (+1/−1) from the conduction edge, in eV": {"sites": 24, "mean": {"r²SCAN": 1.09, "HSE06": 0.93, "DD-PBE0": 0.59, "HISS": 0.64, "HSE06, relaxed": 0.88}, "standard_deviation": {"r²SCAN": 0.27, "HSE06": 0.28, "DD-PBE0": 0.28, "HISS": 0.31, "HSE06, relaxed": 0.28}, "least": {"r²SCAN": 0.61, "HSE06": 0.42, "DD-PBE0": 0.1, "HISS": 0.11}, "most": {"r²SCAN": 1.61, "HSE06": 1.4, "DD-PBE0": 1.06, "HISS": 1.19, "HSE06, relaxed": 1.38}, "HSE06's_mean_by_the_metals": {"In2GaZn": "1.24 at 3 sites", "In2Zn2": "0.99 at 5 sites", "In3": "0.82 at 4 sites"}, "note": "At 1 of the film's sites the form at charge −1 lies over 1 eV above another trap that its search found, and such sites raise the mean. At 19 of those 24 sites it rests on a form that is shallow in r²SCAN, with a filled level over the conduction edge or within 0.3 eV of it, and half or more of such forms ionised in a larger cell."}, "the level (+1/−1) from the conduction edge once each charge has made the most downhill of its lowest few hops, if any, in eV": {"sites": 24, "mean": {"r²SCAN": 1.18, "HSE06": 1.03, "DD-PBE0": 0.69, "HISS": 0.71, "HSE06, relaxed": 0.98}, "standard_deviation": {"r²SCAN": 0.25, "HSE06": 0.26, "DD-PBE0": 0.26, "HISS": 0.28, "HSE06, relaxed": 0.26}, "least": {"r²SCAN": 0.75, "HSE06": 0.6, "DD-PBE0": 0.27, "HISS": 0.28, "HSE06, relaxed": 0.57}, "most": {"r²SCAN": 1.61, "HSE06": 1.44, "DD-PBE0": 1.1, "HISS": 1.19, "HSE06, relaxed": 1.39}, "HSE06's_mean_by_the_metals": {"In2GaZn": "1.27 at 3 sites", "In2Zn2": "1.06 at 5 sites", "In3": "0.96 at 4 sites"}, "note": "At 1 of the film's sites the form at charge −1 lies over 1 eV above another trap that its search found, and such sites raise the mean. At 19 of those 24 sites it rests on a form that is shallow in r²SCAN, with a filled level over the conduction edge or within 0.3 eV of it, and half or more of such forms ionised in a larger cell."}, "the formation energy at charge +1, in eV": {"sites": 24, "mean": {"r²SCAN": 2.71, "HSE06": 2.67, "DD-PBE0": 3.03, "HISS": 3.26, "HSE06, relaxed": 2.71}, "standard_deviation": {"r²SCAN": 0.4, "HSE06": 0.43, "DD-PBE0": 0.44, "HISS": 0.52, "HSE06, relaxed": 0.44}, "least": {"r²SCAN": 1.93, "HSE06": 1.82, "DD-PBE0": 2.16, "HISS": 2.22, "HSE06, relaxed": 1.85}, "most": {"r²SCAN": 3.34, "HSE06": 3.38, "DD-PBE0": 3.74, "HISS": 4.14, "HSE06, relaxed": 3.43}, "HSE06's_mean_by_the_metals": {"In2GaZn": "2.51 at 3 sites", "In2Zn2": "2.55 at 5 sites", "In3": "2.76 at 3 sites"}}, "the formation energy at charge −1, in eV": {"sites": 24, "mean": {"r²SCAN": 4.89, "HSE06": 4.53, "DD-PBE0": 4.21, "HISS": 4.54, "HSE06, relaxed": 4.48}, "standard_deviation": {"r²SCAN": 0.53, "HSE06": 0.55, "DD-PBE0": 0.55, "HISS": 0.63, "HSE06, relaxed": 0.55}, "least": {"r²SCAN": 3.77, "HSE06": 3.31, "DD-PBE0": 2.98, "HISS": 3.14, "HSE06, relaxed": 3.28}, "most": {"r²SCAN": 6.04, "HSE06": 5.84, "DD-PBE0": 5.54, "HISS": 6.17, "HSE06, relaxed": 5.8}, "HSE06's_mean_by_the_metals": {"In2GaZn": "4.99 at 3 sites", "In2Zn2": "4.52 at 5 sites", "In3": "4.24 at 4 sites"}, "note": "At 1 of the film's sites the form at charge −1 lies over 1 eV above another trap that its search found, and such sites raise the mean. At 19 of those 24 sites it rests on a form that is shallow in r²SCAN, with a filled level over the conduction edge or within 0.3 eV of it, and half or more of such forms ionised in a larger cell."}, "the trapped electrons' Kohn–Sham level, where it's the highest filled one, at charge −1, from the conduction edge, in eV": {"sites": 24, "mean": {"r²SCAN": -0.07, "HSE06": -0.6, "DD-PBE0": -1.32, "HISS": -1.09, "HSE06, relaxed": -0.72}, "standard_deviation": {"r²SCAN": 0.26, "HSE06": 0.34, "DD-PBE0": 0.37, "HISS": 0.44, "HSE06, relaxed": 0.27}, "least": {"r²SCAN": -0.45, "HSE06": -1.09, "DD-PBE0": -1.83, "HISS": -1.68, "HSE06, relaxed": -1.14}, "most": {"r²SCAN": 0.47, "HSE06": 0.2, "DD-PBE0": -0.43, "HISS": 0.0, "HSE06, relaxed": -0.24}, "HSE06's_mean_by_the_metals": {"In2GaZn": "-0.76 at 3 sites", "In2Zn2": "-0.33 at 5 sites", "In3": "-0.73 at 4 sites"}, "note": "It leaves out any site whose level is buried in the valence band in one of these methods, and so may be too shallow. At 19 of those 24 sites it rests on a form that is shallow in r²SCAN, with a filled level over the conduction edge or within 0.3 eV of it, and half or more of such forms ionised in a larger cell."}, "the energy of filling the same site's vacancy from H₂, from charge 0 to +1, for each H and with electrons at the conduction edge, in eV": {"sites": 22, "mean": {"r²SCAN": -0.84, "HSE06": -0.65, "DD-PBE0": -0.34, "HISS": -0.52, "HSE06, relaxed": -0.6}, "standard_deviation": {"r²SCAN": 0.4, "HSE06": 0.42, "DD-PBE0": 0.43, "HISS": 0.51, "HSE06, relaxed": 0.42}, "least": {"r²SCAN": -1.74, "HSE06": -1.57, "DD-PBE0": -1.27, "HISS": -1.53, "HSE06, relaxed": -1.54}, "most": {"r²SCAN": -0.16, "HSE06": 0.1, "HISS": 0.52, "HSE06, relaxed": 0.12}, "HSE06's_mean_by_the_metals": {"In2Zn2": "-0.91 at 5 sites", "In3": "-0.20 at 3 sites"}}, "the energy of filling the same site's vacancy from H₂, from charge +2 to +1, for each H and with electrons at the conduction edge, in eV": {"sites": 20, "mean": {"r²SCAN": -0.01, "HSE06": -0.14, "DD-PBE0": -0.5, "HISS": -0.58, "HSE06, relaxed": -0.17}, "standard_deviation": {"r²SCAN": 0.4, "HSE06": 0.42, "DD-PBE0": 0.42, "HISS": 0.48, "HSE06, relaxed": 0.42}, "least": {"r²SCAN": -0.57, "HSE06": -0.75, "DD-PBE0": -1.11, "HISS": -1.32, "HSE06, relaxed": -0.76}, "most": {"r²SCAN": 0.89, "HSE06": 0.83, "DD-PBE0": 0.48, "HISS": 0.51, "HSE06, relaxed": 0.79}, "HSE06's_mean_by_the_metals": {"In2Zn2": "-0.37 at 5 sites", "In3": "-0.22 at 3 sites"}}, "the barrier of the lowest hop found at charge +1 (from H on metal to a hydroxyl), in eV": {"sites": 20, "mean": {"r²SCAN": 1.08, "HSE06": 1.14, "DD-PBE0": 1.17, "HISS": 1.39, "HSE06, relaxed": 1.14}, "standard_deviation": {"r²SCAN": 0.36, "HSE06": 0.38, "DD-PBE0": 0.38, "HISS": 0.42, "HSE06, relaxed": 0.37}, "least": {"r²SCAN": 0.58, "HSE06": 0.64, "DD-PBE0": 0.65, "HISS": 0.75, "HSE06, relaxed": 0.64}, "most": {"r²SCAN": 1.68, "HSE06": 1.73, "DD-PBE0": 1.76, "HISS": 2.0, "HSE06, relaxed": 1.73}, "HSE06's_mean_by_the_metals": {"In2GaZn": "0.97 at 3 sites", "In2Zn2": "1.23 at 4 sites"}, "note": "In r²SCAN the defect would probably ionise first at 1 of them."}, "log10 of the rate per second of the lowest hop found at charge +1 (from H on metal to a hydroxyl), at 100 °C": {"sites": 20, "mean": {"r²SCAN": 0.1, "HSE06": -0.7, "DD-PBE0": -1.1, "HISS": -4.1, "HSE06, relaxed": -0.7}, "standard_deviation": {"r²SCAN": 4.7, "HSE06": 4.9, "DD-PBE0": 5.0, "HISS": 5.5, "HSE06, relaxed": 4.8}}, "log10 of the rate per second of the lowest hop found at charge +1 (from H on metal to a hydroxyl), at 250 °C": {"sites": 20, "mean": {"r²SCAN": 3.9, "HSE06": 3.2, "DD-PBE0": 3.0, "HISS": 0.8, "HSE06, relaxed": 3.2}, "standard_deviation": {"r²SCAN": 3.4, "HSE06": 3.5, "DD-PBE0": 3.5, "HISS": 3.9, "HSE06, relaxed": 3.4}}, "log10 of the rate per second of the lowest hop found at charge +1 (from H on metal to a hydroxyl), at 400 °C": {"sites": 20, "mean": {"r²SCAN": 6.0, "HSE06": 5.5, "DD-PBE0": 5.3, "HISS": 3.6, "HSE06, relaxed": 5.5}, "standard_deviation": {"r²SCAN": 2.6, "HSE06": 2.7, "DD-PBE0": 2.7, "HISS": 3.0, "HSE06, relaxed": 2.7}}, "the barrier of the lowest hop found at charge +1 (H moves among the metals), in eV": {"sites": 20, "mean": {"r²SCAN": 1.37, "HSE06": 1.39, "DD-PBE0": 1.4, "HISS": 1.47, "HSE06, relaxed": 1.39}, "standard_deviation": {"r²SCAN": 0.63, "HSE06": 0.65, "DD-PBE0": 0.65, "HISS": 0.72, "HSE06, relaxed": 0.64}, "least": {"r²SCAN": 0.38}, "most": {"r²SCAN": 2.63, "HSE06": 2.65, "DD-PBE0": 2.66, "HISS": 2.78, "HSE06, relaxed": 2.65}, "HSE06's_mean_by_the_metals": {"In2GaZn": "1.51 at 3 sites", "In2Zn2": "1.69 at 4 sites"}, "note": "In r²SCAN the defect would probably ionise first at 2 of them."}, "log10 of the rate per second of the lowest hop found at charge +1 (H moves among the metals), at 100 °C": {"sites": 20, "mean": {"r²SCAN": -5.3, "HSE06": -5.5, "DD-PBE0": -5.6, "HISS": -6.6, "HSE06, relaxed": -5.5}, "standard_deviation": {"r²SCAN": 8.5, "HSE06": 8.5, "DD-PBE0": 8.6, "HISS": 9.3, "HSE06, relaxed": 8.5}}, "log10 of the rate per second of the lowest hop found at charge +1 (H moves among the metals), at 250 °C": {"sites": 20, "mean": {"r²SCAN": 0.1, "HSE06": -0.1, "DD-PBE0": -0.2, "HISS": -0.9, "HSE06, relaxed": -0.1}, "standard_deviation": {"r²SCAN": 6.0, "HSE06": 6.1, "DD-PBE0": 6.1, "HISS": 6.6, "HSE06, relaxed": 6.1}}, "log10 of the rate per second of the lowest hop found at charge +1 (H moves among the metals), at 400 °C": {"sites": 20, "mean": {"r²SCAN": 3.0, "HSE06": 2.9, "DD-PBE0": 2.8, "HISS": 2.2, "HSE06, relaxed": 2.9}, "standard_deviation": {"r²SCAN": 4.7, "HSE06": 4.7, "DD-PBE0": 4.7, "HISS": 5.1, "HSE06, relaxed": 4.7}}}